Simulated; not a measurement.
{"formula": "ScNiRhGa", "space_group": "F-43m", "property": "relaxed structure and formation energy", "method": {"name": "r²SCAN", "program": "dft", "known_error": "On magnetic metals in our tests, it missed measured formation enthalpies by 0.08 eV per atom and volumes by 2% on average. Its competing phases and elements may have used any of our builds. Put on one zero, their energies agreed within 0.13 meV per atom in nine of ten, but about one magnetic run in fifty ended in another state."}, "notes": ["A learned potential took the relaxation's first steps, and DFT finished it. No distortion of lower symmetry was looked for, except any that an order of spins or orbitals brings, so the crystal may be unstable against one.", "The hull is built from a list of measured and predicted phases of these elements, in the same method. Most of those were relaxed by a learned potential and then loosely by DFT, which in a few left the potential's cell as it was.", "In our tests the cohesive energies of 22 transition metals missed by 0.4 eV per atom on average, and a compound carries its elements' errors in proportion.", "The states at the Fermi level are averaged over about 0.1 eV.", "The formation energy is relative to hcp Sc (ferromagnetic in r²SCAN, unlike the real metal; the moments lower that metal by about 40 meV per Sc atom), ferromagnetic fcc Ni, fcc Rh and α-Ga.", "Our list of phases has no other structure of this formula, so none was compared."], "caution": "Some of these results are doubtful; see the notes after them.", "structure": {"cell": {"a": 6.114}, "sites": [["Sc", "4a", 0, 0, 0], ["Ni", "4c", 0.25, 0.25, 0.25], ["Rh", "4d", 0.75, 0.75, 0.75], ["Ga", "4b", 0.5, 0.5, 0.5]], "relaxed_in": "r²SCAN", "before_relaxation": {"source": "a calculated one from the Open Quantum Materials Database", "space_group": "F-43m", "cell": {"a": 6.163}, "sites": [["Sc", "4a", 0, 0, 0], ["Ni", "4c", 0.25, 0.25, 0.25], ["Rh", "4d", 0.75, 0.75, 0.75], ["Ga", "4b", 0.5, 0.5, 0.5]]}}, "values": {"formation_energy_eV_per_atom": -0.741, "energy_above_hull_meV_per_atom": 72, "cohesive_energy_eV_per_atom": 4.98, "band_gap_eV": 0.0, "states_at_fermi_level_per_eV_per_atom": 0.63, "unenhanced_sommerfeld_coefficient_mJ_per_K2_per_mol_of_atoms": 1.48, "density_g_per_cm3": 8.03, "volume_Å3_per_atom": 14.28, "magnetic_order": "ferromagnetic", "kind_of_order_is_decided_in_this_method": false, "net_moment_μB_per_formula_unit": 0.65, "dimensions_of_bonding": 3, "is_polar": false, "nearest_neighbours_Å": {"Ni–Ga": 2.65, "Sc–Ni": 2.65, "Sc–Rh": 2.65}, "neighbours": {"Sc": "4 Rh at 2.65 Å, 4 Ni at 2.65 Å and 6 Ga at 3.06 Å", "Ni": "4 Sc at 2.65 Å, 4 Ga at 2.65 Å and 6 Rh at 3.06 Å", "Rh": "4 Sc at 2.65 Å, 4 Ga at 2.65 Å and 6 Ni at 3.06 Å", "Ga": "4 Ni at 2.65 Å, 4 Rh at 2.65 Å and 6 Sc at 3.06 Å"}, "lowest_mixture_of_other_formulas": [{"formula": "ScRh2Ga", "space_group": "Fm-3m", "share_of_atoms": 0.5, "formation_energy_eV_per_atom": -1.038, "structure_is_from": "the Materials Project"}, {"formula": "Sc6Ni16Ga7", "space_group": "Fm-3m", "share_of_atoms": 0.279, "formation_energy_eV_per_atom": -0.554, "structure_is_by_analogy": true}, {"formula": "ScNiGa", "space_group": "Pnma", "share_of_atoms": 0.115, "formation_energy_eV_per_atom": -0.68, "structure_is_by_analogy": true}, {"formula": "Sc3Ni6Ga2", "space_group": "Im-3m", "share_of_atoms": 0.106, "formation_energy_eV_per_atom": -0.573, "structure_is_by_analogy": true}], "energy_above_that_mixture_meV_per_atom": 72}, "notes_on_the_results": {"notes": ["The magnetic order is undecided, since the lowest states are too close to rank with confidence. DFT often gives a metal weak moments that the real one lacks, so this one's may not be real."]}, "run_times": {"relaxation_and_ground_state": ["The learned potential PET-OMat, first guess at the structure, which DFT may not use (4 atoms): 12 s on 4 vCPUs (AMD EPYC).", "r²SCAN single point, 4 runs (4 atoms): from 4 s (8×8×8 k-mesh, light settings) to 7 s (8×8×8 k-mesh, spin-polarised, light settings) on 4 vCPUs (AMD EPYC), summing to 24 s.", "r²SCAN relaxation, 2 runs (4 atoms, 5 steps): 13 s (9×9×9 k-mesh, spin-polarised) and 16 s (15×15×15 k-mesh) on 4 vCPUs (AMD EPYC).", "r²SCAN relaxation (4 atoms, 15×15×15 k-mesh, spin-polarised, 4 steps): 9 s on 16 vCPUs (AMD EPYC).", "r²SCAN single point, 4 runs (8 atoms, 256 k-points, spin-polarised, light settings): 26 s to 3.0 min each on 4 vCPUs (AMD EPYC), summing to 6.7 min.", "r²SCAN single point with band energies (4 atoms, 15×15×15 k-mesh, bands at 132 k-points, spin-polarised): 23 s on 4 vCPUs (AMD EPYC).", "Together these used 35 vCPU-minutes."]}}